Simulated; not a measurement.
{"formula": "RhAs2", "space_group": "P2_1/c", "property": "vacancy", "of": {"defect": "As vacancy", "site": ["As", "4e", 0.3434, 0.6274, 0.1311], "charge": 0}, "method": {"name": "r²SCAN supercell, relaxed in a fixed cell", "program": "our DFT code", "known_error": "In 25 pure metals the vacancy's energy was 0.3 eV from the measured one on average and up to 1.1 eV off, and five vacancies other than O's in compounds with a gap were 0.2 to 1.1 eV too low; no alloy or metallic compound was checked, and of magnetic compounds only two oxides, whose O vacancies were 0.3 and 0.9 eV too high."}, "notes": ["It is in a supercell of 72 atoms that repeats every 11.3 Å.", "In the compound the chemical potential of As is at most its element's, and wherever it is lower, the vacancy costs less by as much.", "Only the neutral defect was calculated, though in a crystal with a gap a charged one may cost less.", "An element's sites are numbered in the order in which the structure lists them."], "caution": "The crystal's structure or ground state is in some doubt; see the notes after the results.", "structure": {"cell": {"a": 6.092, "b": 6.106, "c": 6.178, "beta": 114.17}, "sites": [["Rh", "4e", 0.2278, 0.0009, 0.2114], ["As", "4e", 0.1614, 0.1291, 0.8182], ["As", "4e", 0.3434, 0.6274, 0.1311]], "relaxed_in": "r²SCAN", "starting_structure": "a calculated one from the Materials Project"}, "values": {"formation_energy_with_its_atom_put_in_its_element_eV": 3.06, "the_same_with_no_atom_moved_eV": 3.35, "element_as": "black As (space group Cmce, not its usual form)", "change_of_net_moment_muB": null}, "ground_state": {"method": "r²SCAN", "program": "our DFT code", "energy_above_hull_meV_per_atom": 0, "magnetic_order": "none"}, "notes_on_the_results": {"notes": ["Of the sites that DFT relaxed, the cheapest is As2.", "Relaxing moves the nearest atoms: 1 As by 0.21 Å inwards; 3 Rh by 0.04 Å outwards on average.", "It has no moment in this cell, where both spins share an odd number of electrons equally, though a lone vacancy would have at least one unpaired. The crystal's gap in r²SCAN is 0.43 eV, and the vacancy leaves 1.0 electrons in it, about 0.1 eV above the valence band, and 3.0 empty states in it, about 0.3 eV above the valence band.", "A learned potential (PET-OMat) gave DFT its first guesses, and found no other low minimum by pushing the atoms around this vacancy. Also relaxed: As1, 0.16 eV higher (its largest move is Rh's 0.20 Å).", "The remaining notes are on the crystal's structure and ground state.", "An estimate puts this formula's other structure higher. It rests on a stored DFT result in ABINIT's r²SCAN, shifted by a fit to the scale of our DFT code's r²SCAN. Only the shift depends on a structure that a learned potential relaxed.", "In r²SCAN, a gap as narrow as this crystal's is often half the real one, or less."]}, "run_times": {"this_property": ["The learned potential PET-OMat, relaxations of a supercell with a vacancy (71 atoms, 2 defect positions): 37 s on 16 vCPUs (AMD EPYC).", "Our DFT code, r²SCAN relaxation in a fixed cell, 4 runs (8 k-points): from 38 s (72 atoms, 4 steps) to 3.8 min (71 atoms, spin-polarised, 5 steps) on 16 vCPUs, summing to 8.2 min.", "Our DFT code, r²SCAN single point, 7 runs (71 atoms): from 63 s (8 k-points) to 2.9 min (8 k-points, spin-polarised) on 16 vCPUs (Intel Xeon), summing to 15 min.", "Our DFT code, r²SCAN single point (12 atoms, 48 k-points): 19 s on 4 vCPUs (AMD EPYC 7R43).", "Together these used 6.3 vCPU-hours.", "Its runs, timed or not, include those on the perfect crystal, but not any shared ones behind its element's energy."]}}